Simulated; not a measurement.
{"formula": "Na2CeMgSe4", "space_group": "P2/m", "property": "spin–orbit splittings at the band edges", "method": {"name": "r²SCAN with spin–orbit coupling", "program": "dft", "known_error": "In our tests on 11 semiconductors with no atom heavier than tellurium, r²SCAN's split-off energies were typically 5% under the measured ones (in Carrier and Wei, arXiv:cond-mat/0403409), while its gaps are usually too narrow, and its spin splittings have had only one test against measurement (Sakano et al., arXiv:1205.3005)."}, "notes": ["The bands, and so the gap, were made self-consistent with spin–orbit coupling, with no atom moved.", "The crystal has an inversion, which with time reversal keeps every level twofold, so no band's spins are split.", "Coordinates of k are in the reciprocal axes of the conventional cell.", "The remaining notes are on the crystal's structure and ground state.", "r²SCAN leaves the 4f electron of trivalent Ce at the Fermi level, which can make an insulator a metal. A partly filled 4f shell has several states in r²SCAN, and a calculation can end in one that is up to 0.1 eV per atom above the lowest."], "caution": "The crystal's structure or ground state is in some doubt; see the notes after the results.", "values": {"r²SCAN_gap_without_the_coupling_eV": 1.05, "r²SCAN_gap_with_the_coupling_eV": 0.9, "valence_top_at": "Γ", "conduction_bottom_at": "zone-boundary point k = (0.5, 0.5, −0.5)", "valence_spin_splitting_meV": 0, "valence_spin_splitting_coefficient_α_eV_Å": 0, "conduction_spin_splitting_meV": 0, "conduction_spin_splitting_coefficient_α_eV_Å": 0}, "structure": {"cell": {"a": 6.927, "b": 4.12, "c": 7.241, "beta": 108.98}, "sites": [["Na", "1a", 0, 0, 0], ["Na", "1e", 0.5, 0.5, 0], ["Ce", "1f", 0, 0.5, 0.5], ["Mg", "1g", 0.5, 0, 0.5], ["Se", "2m", 0.2494, 0, 0.7334], ["Se", "2n", 0.2643, 0.5, 0.277]], "relaxed_in": "r²SCAN+rVV10", "starting_structure": "a calculated one from the Alexandria database"}, "ground_state": {"method": "r²SCAN+rVV10", "program": "dft", "energy_above_hull_meV_per_atom": 16, "magnetic_order": "none"}, "notes_on_the_results": {"notes": ["Without the coupling, neither edge is a threefold level that lies clear of the other bands, so no split-off energy is given.", "The remaining notes are on the crystal's structure and ground state.", "At its size, the gap in r²SCAN+rVV10 is typically 20 to 40% too narrow, by our tests, and can be under half the real one.", "Its Ce comes out tetravalent, with no moment, which is doubtful in a compound without N, O, F or Cl: in our tests Ce was trivalent in all 30 such compounds that had a gap and a measured structure, though most of their formulas ask for that. So the real crystal, if it exists, may have moments on Ce, and then a narrower gap or none, whatever the method's usual error."]}, "run_times": {"this_property": ["r²SCAN single point, 2 runs (8 atoms): 6 s (54 k-points) and 17 s (200 k-points) on 4 vCPUs.", "r²SCAN single point with band energies, 3 runs (8 atoms, 54 k-points): from 14 s (bands at 19 k-points) to 28 s (bands at 114 k-points) on 4 vCPUs (Intel Xeon), summing to 64 s.", "r²SCAN+SOC single point with band energies (8 atoms, 54 k-points, with a search for the band edges over many further k-points): 11 s on 16 vCPUs (Intel Xeon).", "Together these used 8.7 vCPU-minutes."]}}